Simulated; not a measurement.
{"material": "AgZn on ZnSe(110)", "family": "metallic compounds on III–V and II–VI semiconductors", "design": {"semiconductor": "ZnSe", "face": "(110)", "contact": "AgZn"}, "name": "AgZn on ZnSe(110)", "semiconductor": "ZnSe", "semiconductor_face": "(110)", "contact": "AgZn", "contact_structure": "relaxed from COD 9008800", "contact_space_group": "Pm-3m", "spin": "none, so any magnetic order is left out", "terminating_element": null, "segregated_element": null, "method": "Periodic cells of alternating semiconductor and contact, each with two interfaces and its own orientation of the contact, which takes the strain. The learned potential PET-MAD chose each cell's endings and arrangement. Our DFT code then relaxed all but the semiconductor's middle in r²SCAN (PAW, 480 eV). A barrier joins r²SCAN's Fermi level to the bulk's HSE06 band edges through the electrostatic potential in that middle, with spin–orbit coupling in the valence edge. It and the interface energy are means of the cell's two interfaces. The interface energy is against the bulk semiconductor and the strained contact, whose strain energy is the learned potential's, at the chemical potentials given, which are in the middle of any range that is left free, and against the pure element for any added atoms. That with no reservoir has each cell at the potentials that favour it least, of those that the two crystals allow. A relaxation has settled once its forces are under 0.12 eV/Å and the next step promises under 0.03 eV, or once they are under 0.35 eV/Å and two steps have gained under 0.03 eV.", "check_against_measurements": {"summary": "This method failed its comparison with measurements on such contacts. Against 47 published barriers of cleanly laid contacts on III–V crystals, nearly all pure metals and two on an antimony-covered face, it was 0.30 eV off (root mean square), and 0.19 eV too low on average. The difference between two contacts on one crystal was 0.22 eV off, which is worse than the 0.17 eV of predicting none, though the difference between two semiconductors under one metal did beat that. These compounds, the ordered alloys and interface energies are unchecked. So these values are this method's, and aren't known to be a real contact's.", "properties": {}}, "notes": ["every interface is clean and at 0 K; the search lets the outer 3 to 4 Å of each crystal mix, which for a reactive metal can take up most or all of the contact, as that may be only 11 Å thick", "the search is short and can miss the lowest arrangement, and the barriers have no image lowering or band bending", "the k-mesh is shifted to leave out the zone's centre, so states at a band's very edge aren't sampled; a negative barrier means that the Fermi level lies in the band, and its size is rough", "VASP supplied the band edges' small steps from the k-mesh to the true extrema, and the spin–orbit shift", "the comparison with measurements above has no II–VI crystal; in a separate one, electron barriers on ZnS, ZnTe and CdTe were nearly 0.4 eV too low"], "electron_barrier_eV": 0.99, "hole_barrier_eV": 1.3, "hse06_band_gap_eV": 2.29, "interface_energy_J_per_m2": 0.91, "interface_energy_with_no_reservoir_J_per_m2": 0.92, "values_are": "means over the cells", "cells_without_a_result": 0, "barrier_standard_error_eV": 0.07, "barrier_standard_error_is": "from the 0.14 eV by which such a contact's cells usually scatter", "chemical_potentials_against_the_elements_eV": {"Zn": -0.03, "Se": -1.67, "Ag": -0.03}, "cells": [{"contact_face": "(100)", "contact_strains_percent": [4.2, -1.8], "area_angstrom2": 90.8, "formula": "Ag36Se52Zn96", "electron_barrier_eV": 0.97, "hole_barrier_eV": 1.32, "interface_energy_J_per_m2": 0.98, "k_mesh": [4, 4, 1], "largest_force_eV_per_angstrom": 0.067, "relaxation_settled": true, "thickest_mixed_layer_angstrom": 0.0, "contact_atoms": 80, "contact_atoms_over_3.6_angstrom_from_the_semiconductors": 56, "structure_from_the_learned_potential": {"lattice_angstrom": [[8.015, 5.667, 0.0], [-8.015, 5.667, 0.0], [0.913, 1.474, 40.576]], "species": ["Zn", "Zn", "Zn", "Zn", "Zn", "Zn", "Zn", "Zn", "Zn", "Zn", "Zn", "Ag", "Ag", "Ag", "Ag", "Ag", "Ag", "Ag", "Ag", "Zn", "Zn", "Ag", "Zn", "Zn", "Zn", "Zn", "Zn", "Zn", "Zn", "Zn", "Zn", "Se", "Se", "Se", "Se", "Se", "Se", "Se", "Zn", "Se", "Zn", "Zn", "Zn", "Zn", "Zn", "Zn", "Zn", "Se", "Se", "Se", "Se", "Se", "Se", "Se", "Se", "Zn", "Zn", "Zn", "Zn", "Se", "Se", "Se", "Se", "Zn", "Zn", "Zn", "Zn", "Se", "Se", "Se", "Se", "Zn", "Zn", "Zn", "Zn", "Se", "Se", "Se", "Se", "Zn", "Zn", "Zn", "Zn", "Se", "Se", "Se", "Se", "Zn", "Zn", "Zn", "Zn", "Se", "Se", "Se", "Se", "Zn", "Zn", "Zn", "Zn", "Se", "Se", "Se", "Se", "Zn", "Zn", "Zn", "Zn", "Se", "Se", "Se", "Se", "Zn", "Zn", "Zn", "Zn", "Zn", "Zn", "Zn", "Zn", "Se", "Se", "Se", "Se", "Se", "Se", "Se", "Se", "Zn", "Zn", "Zn", "Zn", "Zn", "Zn", "Zn", "Zn", "Zn", "Zn", "Zn", "Zn", "Ag", "Ag", "Ag", "Ag", "Ag", "Ag", "Ag", "Ag", "Ag", "Zn", "Zn", "Zn", "Zn", "Zn", "Zn", "Zn", "Zn", "Zn", "Ag", "Ag", "Ag", "Ag", "Ag", "Ag", "Ag", "Ag", "Ag", "Zn", "Zn", "Zn", "Zn", "Zn", "Zn", "Zn", "Zn", "Zn", "Ag", "Ag", "Ag", "Ag", "Ag", "Ag", "Ag", "Ag", "Ag"], "cartesian_positions_angstrom": [[-4.041, 3.947, -17.516], [-6.746, 6.069, -17.192], [0.535, 4.293, -17.396], [-2.23, 6.473, -17.36], [2.221, 7.222, -17.376], [4.968, 5.313, -17.151], [-1.234, 1.922, -17.145], [-0.555, 8.82, -17.109], [2.958, 2.712, -17.123], [-4.419, 6.048, -16.087], [0.062, 6.509, -16.071], [-0.758, 10.993, -15.659], [1.851, 9.555, -15.791], [4.28, 7.665, -15.788], [-1.671, 4.214, -15.814], [2.558, 4.96, -15.725], [0.811, 2.57, -15.324], [-2.933, 9.064, -15.41], [-2.348, 6.57, -14.393], [2.071, 7.19, -14.372], [-1.572, 1.812, -14.335], [-0.274, 8.43, -14.245], [-3.903, 4.328, -14.315], [-4.859, 7.491, -14.132], [4.406, 5.859, -13.889], [0.126, 5.371, -13.938], [-7.26, 6.269, -13.594], [-2.13, 8.403, -12.352], [1.943, 2.738, -12.149], [1.922, 8.425, -12.166], [-2.025, 2.593, -12.044], [0.072, 10.104, -12.04], [3.986, 4.304, -12.025], [-3.997, 4.086, -11.915], [-0.038, 4.168, -11.887], [-1.987, 7.143, -10.155], [1.983, 7.084, -10.064], [-5.985, 7.097, -10.03], [-3.97, 5.705, -10.031], [6.014, 7.02, -9.948], [-0.014, 5.697, -9.964], [3.982, 5.655, -9.969], [0.034, 11.342, -9.906], [-2.013, 8.469, -8.051], [2.023, 8.482, -8.031], [1.999, 2.835, -8.003], [-2.015, 2.843, -7.993], [-4.005, 4.268, -8.036], [-0.009, 4.249, -8.002], [0.005, 9.873, -7.99], [4.004, 4.23, -8.001], [2.004, 7.084, -6.011], [-2.004, 7.084, -6.011], [-2.004, 1.417, -6.011], [2.004, 1.417, -6.011], [-4.007, 5.667, -6.011], [0.0, 0.0, -6.011], [0.0, 5.667, -6.011], [4.007, 5.667, -6.011], [-4.007, 4.25, -4.007], [0.0, 9.918, -4.007], [0.0, 4.25, -4.007], [4.007, 4.25, -4.007], [-2.004, 8.501, -4.007], [2.004, 2.834, -4.007], [2.004, 8.501, -4.007], [-2.004, 2.834, -4.007], [-2.004, 7.084, -2.004], [2.004, 1.417, -2.004], [2.004, 7.084, -2.004], [-2.004, 1.417, -2.004], [0.0, 0.0, -2.004], [4.007, 5.667, -2.004], [-4.007, 5.667, -2.004], [0.0, 5.667, -2.004], [0.0, 9.918, 0.0], [4.007, 4.25, 0.0], [-4.007, 4.25, 0.0], [0.0, 4.25, 0.0], [2.004, 2.834, 0.0], [-2.004, 2.834, 0.0], [-2.004, 8.501, 0.0], [2.004, 8.501, 0.0], [2.004, 1.417, 2.004], [-2.004, 1.417, 2.004], [-2.004, 7.084, 2.004], [2.004, 7.084, 2.004], [4.007, 5.667, 2.004], [0.0, 5.667, 2.004], [0.0, 0.0, 2.004], [-4.007, 5.667, 2.004], [4.007, 4.25, 4.007], [0.0, 4.25, 4.007], [0.0, 9.918, 4.007], [-4.007, 4.25, 4.007], [-2.004, 2.834, 4.007], [2.004, 8.501, 4.007], [2.004, 2.834, 4.007], [-2.004, 8.501, 4.007], [-2.004, 1.417, 6.011], [2.004, 7.084, 6.011], [2.004, 1.417, 6.011], [-2.004, 7.084, 6.011], [0.0, 5.667, 6.011], [-4.007, 5.667, 6.011], [4.007, 5.667, 6.011], [0.0, 0.0, 6.011], [-4.013, 4.226, 7.994], [0.006, 4.224, 8.003], [-0.008, 9.916, 8.011], [4.007, 4.264, 8.024], [-2.016, 8.513, 7.994], [1.997, 8.495, 8.013], [2.018, 2.819, 8.024], [-2.006, 2.813, 8.039], [0.03, 5.717, 9.908], [-4.031, 5.645, 9.962], [-0.007, 11.343, 9.993], [4.04, 5.68, 10.026], [-2.019, 7.035, 9.96], [-6.028, 7.081, 10.048], [2.044, 7.104, 10.05], [6.029, 7.128, 10.118], [-0.052, 9.771, 11.892], [4.038, 4.172, 11.961], [-4.013, 4.307, 12.027], [0.144, 4.516, 12.07], [-2.111, 8.259, 12.072], [1.99, 2.822, 12.092], [1.972, 8.377, 12.204], [-2.182, 2.696, 12.295], [-3.547, 6.005, 13.777], [1.124, 6.138, 13.76], [-0.281, 2.939, 14.025], [0.398, 10.754, 14.015], [-5.964, 7.167, 14.2], [-1.468, 7.46, 14.305], [3.958, 4.972, 14.317], [5.85, 6.795, 14.327], [3.29, 7.547, 14.343], [0.787, 8.281, 15.366], [-2.66, 3.527, 15.533], [-3.761, 8.053, 15.481], [-5.341, 4.936, 15.545], [1.734, 3.816, 15.586], [-1.707, 10.113, 15.596], [-0.591, 5.496, 15.773], [0.02, 1.117, 15.896], [-3.096, 5.73, 16.917], [3.167, 8.409, 16.958], [-1.302, 7.875, 17.058], [1.78, 6.142, 16.821], [5.594, 6.826, 17.073], [3.964, 4.519, 16.991], [-5.68, 7.242, 17.171], [0.503, 10.171, 17.223], [-0.509, 3.338, 17.25], [-3.473, 7.752, 18.64], [-1.861, 10.204, 18.6], [0.092, 1.12, 18.701], [-0.888, 5.705, 18.684], [1.016, 8.012, 18.668], [-5.254, 5.005, 18.613], [1.802, 3.936, 18.567], [3.592, 6.466, 18.8], [-2.815, 3.386, 18.66], [-5.687, 7.29, 20.047], [3.997, 4.223, 20.207], [5.869, 6.738, 20.172], [-3.17, 5.51, 20.281], [-1.287, 7.966, 20.194], [0.412, 10.254, 20.139], [-0.452, 3.395, 20.044], [1.416, 5.977, 20.302], [3.132, 8.648, 20.359], [-3.584, 7.758, 21.756], [-1.816, 10.206, 21.805], [0.064, 1.229, 21.751], [-0.828, 5.615, 21.695], [0.901, 8.185, 21.787], [-5.53, 5.243, 21.755], [1.733, 3.697, 21.578], [3.713, 6.383, 21.805], [-2.525, 3.184, 21.756]]}, "structure_relaxed_in_r2scan": {"lattice_angstrom": [[8.015, 5.667, 0.0], [-8.015, 5.667, 0.0], [0.91, 1.503, 40.657]], "species": ["Zn", "Zn", "Zn", "Zn", "Zn", "Zn", "Zn", "Zn", "Zn", "Zn", "Zn", "Ag", "Ag", "Ag", "Ag", "Ag", "Ag", "Ag", "Ag", "Zn", "Zn", "Ag", "Zn", "Zn", "Zn", "Zn", "Zn", "Zn", "Zn", "Zn", "Zn", "Se", "Se", "Se", "Se", "Se", "Se", "Se", "Zn", "Se", "Zn", "Zn", "Zn", "Zn", "Zn", "Zn", "Zn", "Se", "Se", "Se", "Se", "Se", "Se", "Se", "Se", "Zn", "Zn", "Zn", "Zn", "Se", "Se", "Se", "Se", "Zn", "Zn", "Zn", "Zn", "Se", "Se", "Se", "Se", "Zn", "Zn", "Zn", "Zn", "Se", "Se", "Se", "Se", "Zn", "Zn", "Zn", "Zn", "Se", "Se", "Se", "Se", "Zn", "Zn", "Zn", "Zn", "Se", "Se", "Se", "Se", "Zn", "Zn", "Zn", "Zn", "Se", "Se", "Se", "Se", "Zn", "Zn", "Zn", "Zn", "Se", "Se", "Se", "Se", "Zn", "Zn", "Zn", "Zn", "Zn", "Zn", "Zn", "Zn", "Se", "Se", "Se", "Se", "Se", "Se", "Se", "Se", "Zn", "Zn", "Zn", "Zn", "Zn", "Zn", "Zn", "Zn", "Zn", "Zn", "Zn", "Zn", "Ag", "Ag", "Ag", "Ag", "Ag", "Ag", "Ag", "Ag", "Ag", "Zn", "Zn", "Zn", "Zn", "Zn", "Zn", "Zn", "Zn", "Zn", "Ag", "Ag", "Ag", "Ag", "Ag", "Ag", "Ag", "Ag", "Ag", "Zn", "Zn", "Zn", "Zn", "Zn", "Zn", "Zn", "Zn", "Zn", "Ag", "Ag", "Ag", "Ag", "Ag", "Ag", "Ag", "Ag", "Ag"], "cartesian_positions_angstrom": [[-4.056, 3.924, -17.568], [-6.756, 6.091, -17.149], [0.534, 4.275, -17.448], [-2.248, 6.484, -17.324], [2.206, 7.207, -17.401], [4.961, 5.309, -17.118], [-1.238, 1.927, -17.14], [-0.564, 8.804, -17.099], [2.971, 2.694, -17.103], [-4.412, 6.005, -16.082], [0.058, 6.484, -16.074], [-0.772, 10.975, -15.646], [1.85, 9.532, -15.81], [4.276, 7.662, -15.827], [-1.668, 4.216, -15.823], [2.528, 4.971, -15.768], [0.819, 2.585, -15.347], [-2.981, 9.066, -15.355], [-2.37, 6.562, -14.357], [2.079, 7.192, -14.343], [-1.598, 1.836, -14.351], [-0.285, 8.437, -14.269], [-3.903, 4.281, -14.332], [-4.927, 7.396, -14.126], [4.359, 5.847, -13.919], [0.064, 5.401, -13.908], [-7.374, 6.329, -13.529], [-2.157, 8.391, -12.383], [1.998, 2.738, -12.13], [1.944, 8.436, -12.178], [-1.992, 2.59, -12.029], [0.1, 10.112, -12.028], [4.006, 4.33, -12.018], [-3.964, 4.082, -11.922], [0.004, 4.155, -11.884], [-1.983, 7.158, -10.155], [1.986, 7.104, -10.056], [-5.968, 7.1, -10.012], [-3.954, 5.703, -10.047], [6.024, 7.026, -9.934], [-0.008, 5.71, -9.979], [3.98, 5.676, -9.969], [0.045, 11.342, -9.907], [-2.009, 8.474, -8.062], [2.029, 8.489, -8.036], [2.002, 2.842, -8.01], [-2.013, 2.852, -8.0], [-3.999, 4.274, -8.033], [-0.007, 4.258, -8.004], [0.011, 9.879, -7.979], [4.006, 4.238, -7.997], [2.004, 7.084, -6.011], [-2.004, 7.084, -6.011], [-2.004, 1.417, -6.011], [2.004, 1.417, -6.011], [-4.007, 5.667, -6.011], [0.0, 0.0, -6.011], [0.0, 5.667, -6.011], [4.007, 5.667, -6.011], [-4.007, 4.25, -4.007], [0.0, 9.918, -4.007], [0.0, 4.25, -4.007], [4.007, 4.25, -4.007], [-2.004, 8.501, -4.007], [2.004, 2.834, -4.007], [2.004, 8.501, -4.007], [-2.004, 2.834, -4.007], [-2.004, 7.084, -2.004], [2.004, 1.417, -2.004], [2.004, 7.084, -2.004], [-2.004, 1.417, -2.004], [0.0, 0.0, -2.004], [4.007, 5.667, -2.004], [-4.007, 5.667, -2.004], [0.0, 5.667, -2.004], [0.0, 9.918, 0.0], [4.007, 4.25, 0.0], [-4.007, 4.25, 0.0], [0.0, 4.25, 0.0], [2.004, 2.834, 0.0], [-2.004, 2.834, 0.0], [-2.004, 8.501, 0.0], [2.004, 8.501, 0.0], [2.004, 1.417, 2.004], [-2.004, 1.417, 2.004], [-2.004, 7.084, 2.004], [2.004, 7.084, 2.004], [4.007, 5.667, 2.004], [0.0, 5.667, 2.004], [0.0, 0.0, 2.004], [-4.007, 5.667, 2.004], [4.007, 4.25, 4.007], [0.0, 4.25, 4.007], [0.0, 9.918, 4.007], [-4.007, 4.25, 4.007], [-2.004, 2.834, 4.007], [2.004, 8.501, 4.007], [2.004, 2.834, 4.007], [-2.004, 8.501, 4.007], [-2.004, 1.417, 6.011], [2.004, 7.084, 6.011], [2.004, 1.417, 6.011], [-2.004, 7.084, 6.011], [0.0, 5.667, 6.011], [-4.007, 5.667, 6.011], [4.007, 5.667, 6.011], [0.0, 0.0, 6.011], [-4.008, 4.222, 7.983], [0.011, 4.223, 8.001], [-0.004, 9.914, 8.003], [4.014, 4.256, 8.014], [-2.01, 8.51, 8.004], [2.0, 8.495, 8.022], [2.022, 2.817, 8.031], [-2.002, 2.81, 8.05], [0.046, 5.713, 9.918], [-4.029, 5.63, 9.965], [-0.005, 11.328, 10.01], [4.051, 5.663, 10.032], [-2.011, 7.018, 9.946], [-6.025, 7.066, 10.03], [2.064, 7.093, 10.03], [6.037, 7.121, 10.112], [-0.024, 9.738, 11.885], [4.061, 4.144, 11.944], [-3.995, 4.294, 12.018], [0.231, 4.535, 12.09], [-2.087, 8.245, 12.046], [2.024, 2.791, 12.073], [1.984, 8.321, 12.211], [-2.196, 2.661, 12.29], [-3.579, 5.988, 13.777], [1.163, 6.146, 13.796], [-0.306, 2.971, 14.015], [0.37, 10.75, 14.014], [-5.961, 7.156, 14.196], [-1.478, 7.437, 14.298], [3.953, 5.012, 14.271], [5.874, 6.796, 14.289], [3.299, 7.579, 14.376], [0.765, 8.294, 15.387], [-2.672, 3.543, 15.541], [-3.761, 8.078, 15.47], [-5.369, 4.915, 15.531], [1.736, 3.814, 15.579], [-1.713, 10.125, 15.601], [-0.588, 5.472, 15.765], [0.015, 1.142, 15.894], [-3.111, 5.769, 16.847], [3.163, 8.423, 16.949], [-1.326, 7.874, 17.026], [1.788, 6.145, 16.784], [5.574, 6.834, 17.016], [3.949, 4.513, 16.991], [-5.687, 7.247, 17.131], [0.52, 10.209, 17.226], [-0.516, 3.322, 17.242], [-3.475, 7.74, 18.641], [-1.864, 10.218, 18.614], [0.108, 1.124, 18.737], [-0.917, 5.708, 18.681], [1.001, 8.003, 18.641], [-5.228, 5.027, 18.607], [1.774, 3.924, 18.593], [3.592, 6.47, 18.782], [-2.832, 3.4, 18.679], [-5.672, 7.298, 20.057], [3.994, 4.216, 20.22], [5.866, 6.754, 20.176], [-3.189, 5.506, 20.331], [-1.301, 7.989, 20.198], [0.415, 10.253, 20.162], [-0.466, 3.41, 20.063], [1.413, 5.986, 20.299], [3.104, 8.665, 20.381], [-3.592, 7.776, 21.813], [-1.817, 10.227, 21.851], [0.041, 1.244, 21.811], [-0.832, 5.64, 21.714], [0.865, 8.188, 21.826], [-5.566, 5.28, 21.789], [1.728, 3.691, 21.608], [3.729, 6.386, 21.825], [-2.515, 3.171, 21.794]]}}, {"contact_face": "(210)", "contact_strains_percent": [4.2, -1.2], "area_angstrom2": 68.1, "formula": "Ag24Se39Zn64", "electron_barrier_eV": 1.04, "hole_barrier_eV": 1.25, "interface_energy_J_per_m2": 0.99, "k_mesh": [4, 4, 1], "largest_force_eV_per_angstrom": 0.048, "relaxation_settled": true, "thickest_mixed_layer_angstrom": 0.0, "contact_atoms": 48, "contact_atoms_over_3.6_angstrom_from_the_semiconductors": 29, "structure_from_the_learned_potential": {"lattice_angstrom": [[4.007, 5.667, 0.0], [-8.015, 5.667, 0.0], [2.83, -3.225, 37.899]], "species": ["Zn", "Zn", "Zn", "Ag", "Ag", "Ag", "Zn", "Zn", "Ag", "Ag", "Zn", "Zn", "Ag", "Zn", "Zn", "Zn", "Se", "Se", "Se", "Se", "Se", "Se", "Zn", "Zn", "Zn", "Zn", "Zn", "Zn", "Se", "Se", "Se", "Se", "Se", "Se", "Zn", "Zn", "Zn", "Se", "Se", "Se", "Zn", "Zn", "Zn", "Se", "Se", "Se", "Zn", "Zn", "Zn", "Se", "Se", "Se", "Zn", "Zn", "Zn", "Se", "Se", "Se", "Zn", "Zn", "Zn", "Se", "Se", "Se", "Zn", "Zn", "Zn", "Se", "Se", "Se", "Zn", "Zn", "Zn", "Se", "Se", "Se", "Zn", "Zn", "Zn", "Zn", "Zn", "Zn", "Se", "Se", "Se", "Se", "Se", "Zn", "Se", "Zn", "Zn", "Zn", "Zn", "Zn", "Ag", "Ag", "Ag", "Zn", "Zn", "Zn", "Ag", "Ag", "Ag", "Zn", "Zn", "Zn", "Ag", "Ag", "Ag", "Zn", "Zn", "Zn", "Ag", "Ag", "Ag", "Zn", "Zn", "Zn", "Ag", "Ag", "Ag", "Zn", "Zn", "Zn", "Ag", "Ag", "Ag"], "cartesian_positions_angstrom": [[-2.19, 8.313, -16.343], [0.215, 6.418, -16.102], [3.158, 4.63, -15.794], [-6.15, 4.995, -15.234], [-3.675, 3.406, -15.281], [-1.193, 1.875, -15.062], [-6.374, 7.578, -14.543], [-1.082, 4.455, -14.61], [-3.908, 8.465, -14.125], [-1.519, 7.028, -14.155], [-3.909, 5.855, -13.974], [3.992, 5.846, -13.524], [1.166, 5.884, -13.701], [-2.013, 2.577, -12.425], [-6.025, 8.367, -12.162], [-2.032, 8.504, -12.029], [-3.976, 4.206, -12.061], [-0.02, 4.193, -12.042], [-4.046, 9.924, -11.704], [1.971, 7.126, -10.111], [-2.002, 7.053, -10.042], [-5.979, 7.07, -10.048], [-3.989, 5.61, -10.028], [0.004, 5.644, -10.028], [-4.03, 11.462, -9.8], [-1.994, 8.475, -8.022], [-2.013, 2.826, -8.034], [-6.009, 8.49, -8.02], [-4.014, 4.239, -8.017], [0.002, 4.239, -8.028], [-4.004, 9.896, -7.962], [-2.004, 7.084, -6.011], [-6.011, 7.084, -6.011], [-2.004, 1.417, -6.011], [-4.007, 5.667, -6.011], [-8.014, 5.667, -6.011], [0.0, 5.667, -6.011], [-4.007, 4.25, -4.007], [-4.007, 9.918, -4.007], [0.0, 4.25, -4.007], [-2.004, 8.501, -4.007], [-6.011, 8.501, -4.007], [-2.004, 2.834, -4.007], [-2.004, 7.084, -2.004], [-6.011, 7.084, -2.004], [-2.004, 1.417, -2.004], [-4.007, 5.667, -2.004], [-8.014, 5.667, -2.004], [0.0, 5.667, -2.004], [-4.007, 4.25, 0.0], [-4.007, 9.918, 0.0], [0.0, 4.25, 0.0], [-2.004, 8.501, 0.0], [-6.011, 8.501, 0.0], [-2.004, 2.834, 0.0], [-2.004, 7.084, 2.004], [-6.011, 7.084, 2.004], [-2.004, 1.417, 2.004], [-4.007, 5.667, 2.004], [-8.014, 5.667, 2.004], [0.0, 5.667, 2.004], [-4.007, 4.25, 4.007], [-4.007, 9.918, 4.007], [0.0, 4.25, 4.007], [-2.004, 8.501, 4.007], [-6.011, 8.501, 4.007], [-2.004, 2.834, 4.007], [-2.004, 7.084, 6.011], [-6.011, 7.084, 6.011], [-2.004, 1.417, 6.011], [-4.007, 5.667, 6.011], [-8.014, 5.667, 6.011], [0.0, 5.667, 6.011], [0.005, 4.22, 7.982], [-4.012, 9.898, 7.994], [-4.012, 4.265, 8.041], [-2.018, 2.84, 8.001], [-1.994, 8.496, 8.019], [-6.009, 8.472, 8.037], [-0.011, 5.677, 9.913], [-3.994, 11.325, 9.96], [-4.003, 5.665, 10.066], [2.006, 7.08, 10.015], [-1.992, 7.088, 10.038], [-6.025, 7.088, 10.098], [-3.943, 9.736, 11.86], [-0.016, 4.309, 11.953], [-2.089, 2.826, 12.025], [-4.059, 4.386, 12.149], [-1.86, 8.308, 12.241], [-6.022, 8.364, 12.231], [-0.299, 6.475, 13.35], [-3.678, 11.217, 13.709], [2.127, 7.064, 14.09], [-5.016, 6.178, 14.096], [0.655, 2.326, 14.508], [-2.005, 4.244, 14.442], [-2.444, 7.047, 14.535], [-4.84, 8.776, 14.795], [0.671, 4.997, 15.297], [-2.336, 9.532, 15.508], [0.188, 7.776, 15.752], [3.166, 5.623, 16.02], [-3.93, 4.726, 16.279], [-1.086, 2.808, 16.508], [-6.297, 6.338, 16.52], [-3.863, 7.323, 16.886], [1.643, 3.335, 17.145], [-1.414, 5.577, 16.954], [-1.482, 8.186, 17.768], [-3.7, 9.839, 17.882], [1.244, 6.239, 17.773], [-5.3, 5.003, 18.688], [-0.059, 1.295, 18.503], [-2.883, 3.291, 18.476], [-2.94, 5.994, 19.145], [-5.449, 7.604, 19.302], [-0.269, 4.032, 18.99], [-2.97, 8.532, 20.106], [2.394, 4.63, 19.625], [-0.486, 6.714, 19.759], [-0.464, 9.185, 20.88], [-3.111, 11.199, 20.573], [2.062, 7.257, 20.401], [-4.458, 6.144, 21.441], [0.417, 2.457, 21.22], [-1.942, 4.35, 21.139]]}, "structure_relaxed_in_r2scan": {"lattice_angstrom": [[4.007, 5.667, 0.0], [-8.015, 5.667, 0.0], [2.83, -3.306, 37.859]], "species": ["Zn", "Zn", "Zn", "Ag", "Ag", "Ag", "Zn", "Zn", "Ag", "Ag", "Zn", "Zn", "Ag", "Zn", "Zn", "Zn", "Se", "Se", "Se", "Se", "Se", "Se", "Zn", "Zn", "Zn", "Zn", "Zn", "Zn", "Se", "Se", "Se", "Se", "Se", "Se", "Zn", "Zn", "Zn", "Se", "Se", "Se", "Zn", "Zn", "Zn", "Se", "Se", "Se", "Zn", "Zn", "Zn", "Se", "Se", "Se", "Zn", "Zn", "Zn", "Se", "Se", "Se", "Zn", "Zn", "Zn", "Se", "Se", "Se", "Zn", "Zn", "Zn", "Se", "Se", "Se", "Zn", "Zn", "Zn", "Se", "Se", "Se", "Zn", "Zn", "Zn", "Zn", "Zn", "Zn", "Se", "Se", "Se", "Se", "Se", "Zn", "Se", "Zn", "Zn", "Zn", "Zn", "Zn", "Ag", "Ag", "Ag", "Zn", "Zn", "Zn", "Ag", "Ag", "Ag", "Zn", "Zn", "Zn", "Ag", "Ag", "Ag", "Zn", "Zn", "Zn", "Ag", "Ag", "Ag", "Zn", "Zn", "Zn", "Ag", "Ag", "Ag", "Zn", "Zn", "Zn", "Ag", "Ag", "Ag"], "cartesian_positions_angstrom": [[-2.28, 8.389, -16.313], [0.223, 6.398, -16.094], [3.197, 4.604, -15.806], [-6.18, 5.028, -15.169], [-3.736, 3.402, -15.377], [-1.235, 1.888, -15.047], [-6.393, 7.61, -14.532], [-1.093, 4.47, -14.682], [-3.9, 8.419, -14.11], [-1.519, 7.021, -14.173], [-3.872, 5.774, -14.019], [3.902, 5.861, -13.5], [1.124, 5.894, -13.69], [-1.936, 2.525, -12.413], [-6.005, 8.364, -12.164], [-2.012, 8.5, -12.056], [-3.925, 4.174, -12.072], [-0.003, 4.177, -12.015], [-4.016, 9.935, -11.708], [1.98, 7.118, -10.079], [-1.988, 7.064, -10.037], [-5.956, 7.073, -10.035], [-3.967, 5.606, -10.051], [0.01, 5.636, -10.026], [-4.015, 11.473, -9.793], [-1.984, 8.475, -8.034], [-2.01, 2.829, -8.04], [-5.999, 8.492, -8.03], [-4.007, 4.245, -8.013], [0.008, 4.236, -8.013], [-3.991, 9.895, -7.954], [-2.004, 7.084, -6.011], [-6.011, 7.084, -6.011], [-2.004, 1.417, -6.011], [-4.007, 5.667, -6.011], [-8.014, 5.667, -6.011], [0.0, 5.667, -6.011], [-4.007, 4.25, -4.007], [-4.007, 9.918, -4.007], [0.0, 4.25, -4.007], [-2.004, 8.501, -4.007], [-6.011, 8.501, -4.007], [-2.004, 2.834, -4.007], [-2.004, 7.084, -2.004], [-6.011, 7.084, -2.004], [-2.004, 1.417, -2.004], [-4.007, 5.667, -2.004], [-8.014, 5.667, -2.004], [0.0, 5.667, -2.004], [-4.007, 4.25, 0.0], [-4.007, 9.918, 0.0], [0.0, 4.25, 0.0], [-2.004, 8.501, 0.0], [-6.011, 8.501, 0.0], [-2.004, 2.834, 0.0], [-2.004, 7.084, 2.004], [-6.011, 7.084, 2.004], [-2.004, 1.417, 2.004], [-4.007, 5.667, 2.004], [-8.014, 5.667, 2.004], [0.0, 5.667, 2.004], [-4.007, 4.25, 4.007], [-4.007, 9.918, 4.007], [0.0, 4.25, 4.007], [-2.004, 8.501, 4.007], [-6.011, 8.501, 4.007], [-2.004, 2.834, 4.007], [-2.004, 7.084, 6.011], [-6.011, 7.084, 6.011], [-2.004, 1.417, 6.011], [-4.007, 5.667, 6.011], [-8.014, 5.667, 6.011], [0.0, 5.667, 6.011], [-0.003, 4.224, 7.979], [-4.016, 9.905, 7.988], [-4.019, 4.271, 8.038], [-2.027, 2.842, 8.01], [-2.0, 8.498, 8.031], [-6.014, 8.478, 8.043], [-0.031, 5.67, 9.931], [-4.009, 11.332, 9.969], [-4.029, 5.67, 10.07], [1.985, 7.084, 10.004], [-2.011, 7.088, 10.031], [-6.043, 7.104, 10.081], [-3.964, 9.743, 11.86], [-0.064, 4.298, 11.98], [-2.174, 2.818, 12.025], [-4.111, 4.401, 12.16], [-1.893, 8.287, 12.251], [-6.04, 8.348, 12.257], [-0.235, 6.467, 13.34], [-3.609, 11.215, 13.712], [2.13, 7.106, 14.109], [-4.99, 6.218, 14.106], [0.677, 2.32, 14.528], [-1.934, 4.27, 14.449], [-2.368, 7.075, 14.549], [-4.855, 8.863, 14.819], [0.712, 4.978, 15.309], [-2.338, 9.562, 15.519], [0.207, 7.792, 15.79], [3.206, 5.648, 16.021], [-3.907, 4.719, 16.244], [-1.057, 2.779, 16.508], [-6.297, 6.344, 16.568], [-3.878, 7.308, 16.82], [1.653, 3.318, 17.165], [-1.398, 5.564, 16.951], [-1.529, 8.189, 17.728], [-3.745, 9.801, 17.889], [1.277, 6.228, 17.771], [-5.283, 4.957, 18.673], [-0.072, 1.284, 18.529], [-2.876, 3.284, 18.443], [-2.954, 6.022, 19.094], [-5.426, 7.576, 19.293], [-0.268, 4.04, 18.949], [-2.951, 8.534, 20.115], [2.401, 4.627, 19.693], [-0.503, 6.727, 19.686], [-0.469, 9.125, 20.9], [-3.025, 11.202, 20.578], [2.012, 7.302, 20.414], [-4.402, 6.074, 21.423], [0.397, 2.456, 21.132], [-1.975, 4.337, 21.069]]}}, {"contact_face": "(111)", "contact_strains_percent": [4.2, 2.1], "area_angstrom2": 90.8, "formula": "Ag37Se52Zn94", "electron_barrier_eV": 1.0, "hole_barrier_eV": 1.29, "interface_energy_J_per_m2": 0.84, "k_mesh": [4, 2, 1], "largest_force_eV_per_angstrom": 0.049, "relaxation_settled": true, "thickest_mixed_layer_angstrom": 1.0, "contact_atoms": 77, "contact_atoms_over_3.6_angstrom_from_the_semiconductors": 49, "structure_from_the_learned_potential": {"lattice_angstrom": [[-8.015, 0.0, 0.0], [-4.007, -11.334, 0.0], [0.284, -3.254, 40.586]], "species": ["Ag", "Ag", "Ag", "Ag", "Zn", "Zn", "Zn", "Zn", "Ag", "Ag", "Ag", "Ag", "Ag", "Ag", "Zn", "Zn", "Zn", "Zn", "Zn", "Zn", "Zn", "Ag", "Zn", "Zn", "Zn", "Zn", "Se", "Se", "Se", "Se", "Se", "Se", "Se", "Se", "Zn", "Zn", "Zn", "Zn", "Zn", "Zn", "Zn", "Zn", "Se", "Se", "Se", "Se", "Se", "Se", "Se", "Se", "Zn", "Zn", "Zn", "Zn", "Se", "Se", "Se", "Se", "Zn", "Zn", "Zn", "Zn", "Se", "Se", "Se", "Se", "Zn", "Zn", "Zn", "Zn", "Se", "Se", "Se", "Se", "Zn", "Zn", "Zn", "Zn", "Se", "Se", "Se", "Se", "Zn", "Zn", "Zn", "Zn", "Se", "Se", "Se", "Se", "Zn", "Zn", "Zn", "Zn", "Se", "Se", "Se", "Se", "Zn", "Zn", "Zn", "Zn", "Se", "Se", "Se", "Se", "Zn", "Zn", "Zn", "Zn", "Zn", "Zn", "Zn", "Zn", "Se", "Se", "Se", "Se", "Se", "Se", "Se", "Se", "Zn", "Zn", "Zn", "Zn", "Ag", "Zn", "Zn", "Zn", "Zn", "Zn", "Zn", "Ag", "Ag", "Zn", "Ag", "Ag", "Ag", "Zn", "Zn", "Zn", "Zn", "Ag", "Ag", "Ag", "Ag", "Ag", "Zn", "Zn", "Zn", "Zn", "Zn", "Ag", "Ag", "Ag", "Ag", "Ag", "Zn", "Zn", "Zn", "Zn", "Zn", "Ag", "Ag", "Ag", "Ag", "Ag", "Zn", "Zn", "Zn", "Zn", "Zn", "Ag", "Ag", "Ag", "Ag", "Ag", "Zn", "Zn", "Zn", "Zn", "Zn"], "cartesian_positions_angstrom": [[-3.393, -8.524, -17.003], [-3.187, -3.873, -16.818], [-7.773, -10.794, -16.707], [-7.796, -2.227, -16.573], [-8.257, -5.033, -16.404], [-8.601, -7.788, -16.221], [-4.518, -10.861, -15.952], [-5.06, -1.764, -15.869], [-5.762, -6.517, -15.829], [-2.259, -1.505, -15.258], [-2.714, -6.318, -15.294], [-10.022, -9.761, -14.804], [-6.461, -3.845, -14.613], [-6.957, -9.004, -14.586], [-9.446, -3.996, -14.422], [-6.974, -0.942, -14.309], [-4.332, -8.438, -14.462], [-3.856, -3.359, -14.16], [-7.885, -6.114, -14.146], [-4.166, -0.018, -13.951], [-4.801, -5.602, -13.58], [-5.211, -10.798, -13.43], [-10.013, -8.712, -12.357], [-2.034, -2.875, -12.229], [-5.848, -3.023, -12.165], [-6.026, -8.605, -12.068], [-7.97, -1.478, -12.002], [-8.052, -7.172, -11.979], [-4.01, -1.348, -11.875], [-4.011, -7.132, -11.862], [-2.001, -4.224, -10.1], [-10.033, -9.88, -10.106], [-6.017, -4.271, -10.045], [-5.996, -9.953, -10.005], [-8.037, -5.668, -10.015], [-7.969, -0.011, -9.999], [-4.04, 0.058, -9.887], [-3.987, -5.632, -9.908], [-1.996, -2.856, -8.035], [-10.016, -8.518, -8.033], [-6.011, -8.502, -8.01], [-6.02, -2.844, -8.016], [-8.02, -7.089, -8.025], [-8.014, -1.428, -8.016], [-4.011, -1.442, -7.985], [-4.001, -7.1, -7.983], [-10.018, -9.918, -6.011], [-6.011, -9.918, -6.011], [-6.011, -4.25, -6.011], [-2.004, -4.25, -6.011], [-8.014, -5.667, -6.011], [-4.007, -5.667, -6.011], [-4.007, 0.0, -6.011], [0.0, 0.0, -6.011], [-8.014, -7.084, -4.007], [-4.007, -7.084, -4.007], [-4.007, -1.417, -4.007], [-8.014, -1.417, -4.007], [-6.011, -2.834, -4.007], [-2.004, -2.834, -4.007], [-6.011, -8.501, -4.007], [-10.018, -8.501, -4.007], [-6.011, -4.25, -2.004], [-2.004, -4.25, -2.004], [-6.011, -9.918, -2.004], [-10.018, -9.918, -2.004], [-4.007, 0.0, -2.004], [0.0, 0.0, -2.004], [-4.007, -5.667, -2.004], [-8.014, -5.667, -2.004], [-4.007, -1.417, 0.0], [-8.014, -1.417, 0.0], [-4.007, -7.084, 0.0], [-8.014, -7.084, 0.0], [-6.011, -8.501, 0.0], [-10.018, -8.501, 0.0], [-2.004, -2.834, 0.0], [-6.011, -2.834, 0.0], [-6.011, -9.918, 2.004], [-10.018, -9.918, 2.004], [-2.004, -4.25, 2.004], [-6.011, -4.25, 2.004], [-4.007, -5.667, 2.004], [-8.014, -5.667, 2.004], [0.0, 0.0, 2.004], [-4.007, 0.0, 2.004], [-4.007, -7.084, 4.007], [-8.014, -7.084, 4.007], [-8.014, -1.417, 4.007], [-4.007, -1.417, 4.007], [-2.004, -2.834, 4.007], [-6.011, -2.834, 4.007], [-10.018, -8.501, 4.007], [-6.011, -8.501, 4.007], [-2.004, -4.25, 6.011], [-6.011, -4.25, 6.011], [-10.018, -9.918, 6.011], [-6.011, -9.918, 6.011], [0.0, 0.0, 6.011], [-4.007, 0.0, 6.011], [-8.014, -5.667, 6.011], [-4.007, -5.667, 6.011], [-8.024, -1.432, 7.979], [-4.004, -7.118, 7.981], [-8.014, -7.096, 8.012], [-4.002, -1.415, 8.03], [-6.006, -2.83, 8.007], [-10.005, -8.511, 8.015], [-2.01, -2.852, 8.035], [-6.02, -8.526, 8.044], [-8.035, 0.082, 9.868], [-3.971, -5.64, 9.899], [-8.047, -5.67, 9.987], [-3.977, -0.01, 10.034], [-6.012, -4.294, 9.987], [-10.003, -9.926, 10.051], [-1.993, -4.228, 10.1], [-6.022, -9.882, 10.125], [-7.986, -1.472, 11.784], [-8.061, -7.148, 11.986], [-4.042, -7.03, 11.899], [-3.95, -1.525, 11.986], [-5.974, -2.962, 12.047], [-6.011, -8.561, 12.295], [-10.204, -8.66, 12.168], [-2.005, -3.09, 12.357], [-6.986, -5.087, 13.458], [-7.211, 0.043, 13.514], [-3.996, -5.573, 13.883], [-4.259, -0.456, 14.145], [-7.901, -2.679, 14.203], [-4.337, -9.226, 14.315], [-8.879, -6.785, 14.398], [-1.923, -4.272, 14.744], [-9.661, -9.513, 14.586], [-6.85, -9.603, 14.56], [-5.286, -3.288, 14.652], [-1.298, -0.503, 15.276], [-5.793, -7.165, 15.207], [-3.009, -7.378, 15.732], [-6.425, -0.977, 15.714], [-3.295, -2.222, 16.008], [-7.342, -5.197, 16.081], [-4.262, -5.078, 16.619], [-4.103, 0.365, 16.653], [-8.213, -8.068, 16.626], [-8.541, -2.814, 16.839], [-5.148, -9.428, 16.904], [-1.917, -0.6, 17.926], [-10.41, -9.594, 17.274], [-6.031, -7.028, 17.886], [-9.661, -5.372, 17.324], [-5.672, -2.854, 17.465], [-7.306, -4.734, 18.703], [-3.128, -3.083, 18.496], [-7.11, -0.633, 18.24], [-7.096, -9.542, 19.032], [-3.296, -7.291, 18.412], [-8.661, -2.528, 19.49], [-4.461, -0.665, 19.145], [-4.372, -9.696, 19.415], [-8.507, -7.196, 19.119], [-4.682, -5.134, 19.374], [-5.884, -7.377, 20.533], [-9.926, -5.124, 20.088], [-5.828, -2.758, 20.277], [-1.964, -0.347, 20.591], [-9.758, -9.528, 19.96], [-7.22, -4.879, 21.36], [-3.107, -2.845, 21.172], [-7.161, -0.399, 20.891], [-7.146, -9.574, 21.974], [-3.206, -7.381, 21.108], [-4.423, -9.598, 22.124], [-8.561, -7.198, 21.798], [-4.499, -5.068, 22.065], [-8.523, -2.508, 22.071], [-4.612, -0.672, 21.886], [-5.627, -7.363, 23.21], [-9.819, -4.814, 22.695], [-6.024, -2.997, 23.079], [-1.974, -0.545, 23.248], [-9.779, -9.531, 22.642]]}, "structure_relaxed_in_r2scan": {"lattice_angstrom": [[-8.015, 0.0, 0.0], [-4.007, -11.334, 0.0], [0.31, -3.17, 40.613]], "species": ["Ag", "Ag", "Ag", "Ag", "Zn", "Zn", "Zn", "Zn", "Ag", "Ag", "Ag", "Ag", "Ag", "Ag", "Zn", "Zn", "Zn", "Zn", "Zn", "Zn", "Zn", "Ag", "Zn", "Zn", "Zn", "Zn", "Se", "Se", "Se", "Se", "Se", "Se", "Se", "Se", "Zn", "Zn", "Zn", "Zn", "Zn", "Zn", "Zn", "Zn", "Se", "Se", "Se", "Se", "Se", "Se", "Se", "Se", "Zn", "Zn", "Zn", "Zn", "Se", "Se", "Se", "Se", "Zn", "Zn", "Zn", "Zn", "Se", "Se", "Se", "Se", "Zn", "Zn", "Zn", "Zn", "Se", "Se", "Se", "Se", "Zn", "Zn", "Zn", "Zn", "Se", "Se", "Se", "Se", "Zn", "Zn", "Zn", "Zn", "Se", "Se", "Se", "Se", "Zn", "Zn", "Zn", "Zn", "Se", "Se", "Se", "Se", "Zn", "Zn", "Zn", "Zn", "Se", "Se", "Se", "Se", "Zn", "Zn", "Zn", "Zn", "Zn", "Zn", "Zn", "Zn", "Se", "Se", "Se", "Se", "Se", "Se", "Se", "Se", "Zn", "Zn", "Zn", "Zn", "Ag", "Zn", "Zn", "Zn", "Zn", "Zn", "Zn", "Ag", "Ag", "Zn", "Ag", "Ag", "Ag", "Zn", "Zn", "Zn", "Zn", "Ag", "Ag", "Ag", "Ag", "Ag", "Zn", "Zn", "Zn", "Zn", "Zn", "Ag", "Ag", "Ag", "Ag", "Ag", "Zn", "Zn", "Zn", "Zn", "Zn", "Ag", "Ag", "Ag", "Ag", "Ag", "Zn", "Zn", "Zn", "Zn", "Zn", "Ag", "Ag", "Ag", "Ag", "Ag", "Zn", "Zn", "Zn", "Zn", "Zn"], "cartesian_positions_angstrom": [[-3.372, -8.567, -17.012], [-3.177, -3.863, -16.848], [-7.838, -10.785, -16.695], [-7.807, -2.289, -16.557], [-8.26, -5.051, -16.408], [-8.614, -7.803, -16.242], [-4.484, -10.88, -15.969], [-5.081, -1.792, -15.859], [-5.784, -6.529, -15.856], [-2.278, -1.486, -15.286], [-2.735, -6.31, -15.356], [-10.045, -9.754, -14.772], [-6.452, -3.881, -14.593], [-6.977, -9.002, -14.604], [-9.441, -4.008, -14.418], [-7.014, -0.963, -14.302], [-4.349, -8.409, -14.476], [-3.847, -3.37, -14.163], [-7.925, -6.184, -14.183], [-4.183, -0.014, -13.946], [-4.698, -5.663, -13.631], [-5.193, -10.772, -13.467], [-10.014, -8.72, -12.363], [-2.024, -2.876, -12.234], [-5.845, -3.0, -12.178], [-6.023, -8.619, -12.088], [-7.964, -1.477, -11.974], [-8.057, -7.166, -11.985], [-3.984, -1.335, -11.879], [-4.015, -7.136, -11.828], [-2.002, -4.211, -10.089], [-10.031, -9.875, -10.092], [-6.01, -4.254, -10.046], [-5.997, -9.935, -9.987], [-8.037, -5.652, -10.034], [-7.971, 0.001, -9.991], [-4.035, 0.07, -9.888], [-3.987, -5.619, -9.9], [-1.995, -2.847, -8.042], [-10.012, -8.508, -8.041], [-6.013, -8.49, -8.012], [-6.021, -2.84, -8.026], [-8.017, -7.075, -8.025], [-8.014, -1.423, -8.004], [-4.011, -1.439, -7.979], [-4.0, -7.095, -7.97], [-10.018, -9.918, -6.011], [-6.011, -9.918, -6.011], [-6.011, -4.25, -6.011], [-2.004, -4.25, -6.011], [-8.014, -5.667, -6.011], [-4.007, -5.667, -6.011], [-4.007, 0.0, -6.011], [0.0, 0.0, -6.011], [-8.014, -7.084, -4.007], [-4.007, -7.084, -4.007], [-4.007, -1.417, -4.007], [-8.014, -1.417, -4.007], [-6.011, -2.834, -4.007], [-2.004, -2.834, -4.007], [-6.011, -8.501, -4.007], [-10.018, -8.501, -4.007], [-6.011, -4.25, -2.004], [-2.004, -4.25, -2.004], [-6.011, -9.918, -2.004], [-10.018, -9.918, -2.004], [-4.007, 0.0, -2.004], [0.0, 0.0, -2.004], [-4.007, -5.667, -2.004], [-8.014, -5.667, -2.004], [-4.007, -1.417, 0.0], [-8.014, -1.417, 0.0], [-4.007, -7.084, 0.0], [-8.014, -7.084, 0.0], [-6.011, -8.501, 0.0], [-10.018, -8.501, 0.0], [-2.004, -2.834, 0.0], [-6.011, -2.834, 0.0], [-6.011, -9.918, 2.004], [-10.018, -9.918, 2.004], [-2.004, -4.25, 2.004], [-6.011, -4.25, 2.004], [-4.007, -5.667, 2.004], [-8.014, -5.667, 2.004], [0.0, 0.0, 2.004], [-4.007, 0.0, 2.004], [-4.007, -7.084, 4.007], [-8.014, -7.084, 4.007], [-8.014, -1.417, 4.007], [-4.007, -1.417, 4.007], [-2.004, -2.834, 4.007], [-6.011, -2.834, 4.007], [-10.018, -8.501, 4.007], [-6.011, -8.501, 4.007], [-2.004, -4.25, 6.011], [-6.011, -4.25, 6.011], [-10.018, -9.918, 6.011], [-6.011, -9.918, 6.011], [0.0, 0.0, 6.011], [-4.007, 0.0, 6.011], [-8.014, -5.667, 6.011], [-4.007, -5.667, 6.011], [-8.021, -1.436, 7.97], [-4.0, -7.124, 7.971], [-8.011, -7.1, 7.997], [-4.001, -1.413, 8.021], [-6.002, -2.826, 8.012], [-10.001, -8.515, 8.027], [-2.012, -2.853, 8.05], [-6.018, -8.524, 8.049], [-8.026, 0.071, 9.875], [-3.974, -5.65, 9.902], [-8.046, -5.677, 9.984], [-3.98, -0.019, 10.047], [-6.009, -4.299, 9.964], [-10.002, -9.923, 10.05], [-1.992, -4.239, 10.09], [-6.013, -9.896, 10.097], [-7.97, -1.508, 11.778], [-8.031, -7.18, 11.956], [-4.043, -7.039, 11.906], [-3.941, -1.55, 11.976], [-5.956, -3.005, 12.063], [-5.998, -8.6, 12.269], [-10.177, -8.656, 12.18], [-2.018, -3.158, 12.404], [-6.999, -5.069, 13.469], [-7.287, 0.035, 13.503], [-4.044, -5.509, 13.834], [-4.268, -0.526, 14.145], [-7.941, -2.671, 14.226], [-4.353, -9.206, 14.296], [-8.843, -6.807, 14.373], [-1.899, -4.351, 14.752], [-9.674, -9.545, 14.592], [-6.874, -9.638, 14.535], [-5.302, -3.284, 14.688], [-1.266, -0.482, 15.336], [-5.786, -7.135, 15.22], [-2.996, -7.364, 15.711], [-6.45, -1.001, 15.71], [-3.23, -2.28, 15.961], [-7.361, -5.166, 16.088], [-4.235, -5.065, 16.622], [-4.116, 0.311, 16.645], [-8.174, -8.115, 16.602], [-8.584, -2.833, 16.865], [-5.131, -9.378, 16.904], [-1.914, -0.558, 17.964], [-10.409, -9.605, 17.268], [-6.074, -6.995, 17.907], [-9.68, -5.383, 17.342], [-5.722, -2.92, 17.468], [-7.386, -4.743, 18.74], [-3.179, -3.028, 18.516], [-7.094, -0.664, 18.238], [-7.118, -9.536, 19.026], [-3.364, -7.298, 18.401], [-8.682, -2.517, 19.519], [-4.488, -0.623, 19.162], [-4.378, -9.725, 19.4], [-8.549, -7.208, 19.1], [-4.721, -5.117, 19.371], [-5.879, -7.408, 20.545], [-9.993, -5.136, 20.084], [-5.828, -2.736, 20.269], [-1.959, -0.307, 20.623], [-9.782, -9.478, 19.943], [-7.154, -4.88, 21.397], [-3.081, -2.821, 21.205], [-7.137, -0.343, 20.887], [-7.111, -9.542, 22.017], [-3.214, -7.367, 21.123], [-4.392, -9.569, 22.129], [-8.553, -7.164, 21.79], [-4.44, -5.035, 22.079], [-8.483, -2.428, 22.084], [-4.584, -0.646, 21.906], [-5.617, -7.316, 23.222], [-9.741, -4.758, 22.674], [-6.001, -2.969, 23.048], [-1.945, -0.51, 23.283], [-9.746, -9.517, 22.617]]}}, {"contact_face": "(110)", "contact_strains_percent": [4.2, 4.2], "area_angstrom2": 45.4, "formula": "Ag21Se26Zn47", "electron_barrier_eV": 0.96, "hole_barrier_eV": 1.34, "interface_energy_J_per_m2": 0.84, "k_mesh": [6, 4, 1], "largest_force_eV_per_angstrom": 0.075, "relaxation_settled": true, "thickest_mixed_layer_angstrom": 0.0, "contact_atoms": 42, "contact_atoms_over_3.6_angstrom_from_the_semiconductors": 30, "structure_from_the_learned_potential": {"lattice_angstrom": [[0.0, 5.667, 0.0], [-8.015, 0.0, 0.0], [-3.233, -1.867, 41.314]], "species": ["Zn", "Zn", "Ag", "Zn", "Ag", "Ag", "Ag", "Zn", "Zn", "Ag", "Ag", "Zn", "Zn", "Zn", "Se", "Se", "Se", "Se", "Zn", "Zn", "Zn", "Zn", "Se", "Se", "Se", "Se", "Zn", "Zn", "Se", "Se", "Zn", "Zn", "Se", "Se", "Zn", "Zn", "Se", "Se", "Zn", "Zn", "Se", "Se", "Zn", "Zn", "Se", "Se", "Zn", "Zn", "Se", "Se", "Zn", "Zn", "Se", "Se", "Zn", "Zn", "Zn", "Zn", "Se", "Se", "Se", "Se", "Zn", "Zn", "Zn", "Ag", "Ag", "Zn", "Zn", "Ag", "Ag", "Ag", "Zn", "Ag", "Zn", "Zn", "Zn", "Zn", "Zn", "Ag", "Ag", "Ag", "Zn", "Zn", "Zn", "Ag", "Ag", "Ag", "Zn", "Zn", "Zn", "Ag", "Ag", "Ag"], "cartesian_positions_angstrom": [[-5.435, 2.24, -16.717], [-2.988, 3.563, -16.463], [-0.323, 2.67, -16.29], [-0.249, 5.521, -16.157], [-2.961, 0.723, -16.337], [-5.487, 5.029, -16.494], [-1.694, 4.33, -14.304], [-6.785, 3.908, -14.456], [-1.549, 1.45, -14.214], [-4.154, 2.475, -14.264], [-6.64, 1.138, -14.407], [-4.283, 5.459, -14.074], [-2.043, 2.727, -12.073], [-6.007, 2.656, -12.174], [-8.004, 4.228, -12.049], [-4.04, 4.264, -11.887], [-1.993, 1.397, -10.023], [-6.018, 1.418, -10.053], [-7.993, 5.649, -10.042], [-4.016, 5.709, -9.904], [-1.987, 2.829, -8.009], [-6.025, 2.827, -8.017], [0.003, 4.254, -8.03], [-4.009, 4.226, -7.991], [-6.011, 1.417, -6.011], [-2.004, 1.417, -6.011], [-4.007, 0.0, -6.011], [0.0, 0.0, -6.011], [-4.007, 4.25, -4.007], [0.0, 4.25, -4.007], [-2.004, 2.834, -4.007], [-6.011, 2.834, -4.007], [-2.004, 1.417, -2.004], [-6.011, 1.417, -2.004], [0.0, 0.0, -2.004], [-4.007, 0.0, -2.004], [0.0, 4.25, 0.0], [-4.007, 4.25, 0.0], [-6.011, 2.834, 0.0], [-2.004, 2.834, 0.0], [-6.011, 1.417, 2.004], [-2.004, 1.417, 2.004], [-4.007, 0.0, 2.004], [0.0, 0.0, 2.004], [-4.007, 4.25, 4.007], [0.0, 4.25, 4.007], [-2.004, 2.834, 4.007], [-6.011, 2.834, 4.007], [-2.004, 1.417, 6.011], [-6.011, 1.417, 6.011], [0.0, 0.0, 6.011], [-4.007, 0.0, 6.011], [-8.007, 4.218, 7.986], [-4.016, 4.257, 8.028], [-2.021, 2.842, 8.0], [-5.994, 2.812, 8.033], [0.017, 5.701, 9.892], [-4.004, 5.678, 10.027], [-1.995, 1.394, 9.995], [-6.01, 1.424, 10.095], [-0.026, 4.31, 11.914], [-4.024, 4.134, 11.949], [-1.939, 2.707, 12.044], [-6.1, 2.693, 12.237], [-0.342, 5.601, 14.059], [-2.728, 1.294, 14.194], [-0.187, 2.562, 14.288], [-5.708, 1.455, 14.493], [-3.03, 4.252, 14.189], [-5.843, 4.268, 14.561], [-1.459, 4.383, 16.262], [-7.029, 0.218, 16.547], [-4.154, 5.716, 16.153], [-4.009, 2.815, 16.249], [-6.966, 3.021, 16.711], [-1.447, 1.581, 16.506], [-2.634, 3.045, 18.527], [-0.093, 4.528, 18.711], [-5.25, 1.516, 18.273], [-2.658, 0.163, 18.491], [-0.09, 1.687, 18.803], [-5.197, 4.355, 18.325], [-1.237, 0.371, 20.874], [-6.349, 3.06, 20.424], [-3.835, 4.497, 20.669], [-1.282, 3.278, 20.824], [-6.333, 0.168, 20.468], [-3.808, 1.66, 20.644], [0.469, 4.542, 22.567], [-5.021, 0.259, 22.82], [-2.334, 1.949, 22.944], [0.494, 1.756, 22.528], [-4.918, 3.108, 22.84], [-2.427, -0.883, 22.97]]}, "structure_relaxed_in_r2scan": {"lattice_angstrom": [[0.0, 5.667, 0.0], [-8.015, 0.0, 0.0], [-3.321, -1.839, 41.474]], "species": ["Zn", "Zn", "Ag", "Zn", "Ag", "Ag", "Ag", "Zn", "Zn", "Ag", "Ag", "Zn", "Zn", "Zn", "Se", "Se", "Se", "Se", "Zn", "Zn", "Zn", "Zn", "Se", "Se", "Se", "Se", "Zn", "Zn", "Se", "Se", "Zn", "Zn", "Se", "Se", "Zn", "Zn", "Se", "Se", "Zn", "Zn", "Se", "Se", "Zn", "Zn", "Se", "Se", "Zn", "Zn", "Se", "Se", "Zn", "Zn", "Se", "Se", "Zn", "Zn", "Zn", "Zn", "Se", "Se", "Se", "Se", "Zn", "Zn", "Zn", "Ag", "Ag", "Zn", "Zn", "Ag", "Ag", "Ag", "Zn", "Ag", "Zn", "Zn", "Zn", "Zn", "Zn", "Ag", "Ag", "Ag", "Zn", "Zn", "Zn", "Ag", "Ag", "Ag", "Zn", "Zn", "Zn", "Ag", "Ag", "Ag"], "cartesian_positions_angstrom": [[-5.396, 2.21, -16.8], [-2.929, 3.479, -16.55], [-0.264, 2.674, -16.329], [-0.172, 5.541, -16.148], [-2.945, 0.636, -16.367], [-5.476, 4.981, -16.425], [-1.731, 4.346, -14.361], [-6.86, 3.965, -14.343], [-1.53, 1.431, -14.213], [-4.114, 2.48, -14.312], [-6.615, 1.2, -14.4], [-4.257, 5.502, -13.991], [-2.119, 2.7, -12.113], [-5.978, 2.637, -12.179], [-8.047, 4.176, -12.012], [-4.072, 4.286, -11.844], [-2.013, 1.413, -10.015], [-6.036, 1.425, -10.035], [-8.02, 5.663, -10.054], [-4.03, 5.728, -9.885], [-1.988, 2.837, -8.019], [-6.036, 2.839, -8.023], [-0.005, 4.266, -8.023], [-4.013, 4.224, -7.973], [-6.011, 1.417, -6.011], [-2.004, 1.417, -6.011], [-4.007, 0.0, -6.011], [0.0, 0.0, -6.011], [-4.007, 4.25, -4.007], [0.0, 4.25, -4.007], [-2.004, 2.834, -4.007], [-6.011, 2.834, -4.007], [-2.004, 1.417, -2.004], [-6.011, 1.417, -2.004], [0.0, 0.0, -2.004], [-4.007, 0.0, -2.004], [0.0, 4.25, 0.0], [-4.007, 4.25, 0.0], [-6.011, 2.834, 0.0], [-2.004, 2.834, 0.0], [-6.011, 1.417, 2.004], [-2.004, 1.417, 2.004], [-4.007, 0.0, 2.004], [0.0, 0.0, 2.004], [-4.007, 4.25, 4.007], [0.0, 4.25, 4.007], [-2.004, 2.834, 4.007], [-6.011, 2.834, 4.007], [-2.004, 1.417, 6.011], [-6.011, 1.417, 6.011], [0.0, 0.0, 6.011], [-4.007, 0.0, 6.011], [-7.999, 4.217, 7.963], [-4.009, 4.266, 8.008], [-2.018, 2.854, 8.004], [-5.983, 2.823, 8.031], [0.026, 5.719, 9.867], [-3.99, 5.689, 10.02], [-1.983, 1.406, 9.975], [-5.997, 1.43, 10.055], [0.0, 4.315, 11.851], [-3.985, 4.093, 11.878], [-1.873, 2.659, 12.076], [-6.099, 2.695, 12.208], [-0.414, 5.526, 13.973], [-2.714, 1.307, 14.2], [-0.146, 2.466, 14.335], [-5.625, 1.447, 14.378], [-3.074, 4.264, 14.144], [-5.863, 4.254, 14.522], [-1.471, 4.408, 16.242], [-7.061, 0.248, 16.443], [-4.209, 5.725, 16.129], [-4.018, 2.824, 16.255], [-6.964, 3.067, 16.757], [-1.466, 1.635, 16.565], [-2.621, 3.069, 18.517], [-0.066, 4.543, 18.733], [-5.295, 1.516, 18.284], [-2.676, 0.164, 18.496], [-0.07, 1.614, 18.846], [-5.203, 4.376, 18.354], [-1.223, 0.357, 20.919], [-6.381, 3.041, 20.467], [-3.844, 4.507, 20.739], [-1.305, 3.259, 20.836], [-6.303, 0.185, 20.575], [-3.82, 1.691, 20.644], [0.43, 4.559, 22.626], [-5.024, 0.245, 22.952], [-2.353, 1.918, 22.996], [0.448, 1.818, 22.621], [-4.912, 3.095, 22.926], [-2.416, -0.937, 23.059]]}}], "notes_on_the_results": {"notes": ["the calculated gap is 0.2 to 0.4 eV narrower than the measured one"]}, "run_times": ["structure search with the learned potential PET-MAD, 5 runs (94 to 184 atoms): 387 to 732 s each on 16 vCPUs (AMD EPYC).", "r²SCAN relaxation in our DFT code, 2 runs (183 to 184 atoms): 168 to 214 s each on 60 vCPUs (AMD EPYC, Intel Xeon).", "r²SCAN single point in our DFT code (184 atoms): 2,434 s on 60 vCPUs (Intel Xeon).", "r²SCAN relaxation in our DFT code, 2 runs (94 to 127 atoms): 80 to 108 s each on 16 vCPUs (AMD EPYC).", "r²SCAN single point in our DFT code, 2 runs (94 to 127 atoms): 202 to 266 s each on 16 vCPUs (AMD EPYC).", "r²SCAN single point in our DFT code (183 atoms): 182 s on 60 vCPUs (Intel Xeon)."]}